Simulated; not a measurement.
{"title": "Dissociative adsorption, on bare anatase TiO₂(101): SiH₃(NiPr₂) dissociates at its bond to NiPr₂", "sort": "dissociative adsorption", "process": "Steps of this sort occur in chemical vapour and atomic layer deposition. These molecules and this surface are one of many combinations that were calculated for comparison, and need not be a working process.", "equation": "SiH₃(NiPr₂) → SiH₃* + NiPr₂*", "notation": "A star marks what is bound to the surface. NiPr₂ is diisopropylamido.", "surface": "bare anatase TiO₂(101)", "molecules": ["SiH₃(NiPr₂), (diisopropylamino)silane (DIPAS)"], "series": [{"series": "on several surfaces: SiH₃(NiPr₂) dissociates at its bond to NiPr₂", "what_changes": "the surface", "here": "bare anatase TiO₂(101)"}], "method": {"slab": "The slab was cut from the bulk crystal, with 4 corrugated layers, of which the lowest is held. Its back is bare and relaxed. The cell has r²SCAN+rVV10's own lattice constants. For this record DFT relaxed all but the 36 held atoms of the slab's 144 (Ti₄₈O₉₆), in a periodic cell of 11.33 by 10.25 Å at 90° (1.16 nm²) that is 32.5 Å high. Any DFT that went into making the slab beforehand, as for its lattice constants, was done in our DFT code, another plane-wave PAW code.", "dft": "Plane-wave PAW DFT in VASP 6.6.1, with a cutoff of 500 eV, the Γ point alone, Gaussian smearing of 0.01 eV and a dipole correction. Each gas is one molecule in a box, at the same cutoff. The PAW datasets are VASP's C_GW_new, H_GW, N_GW_new, O_GW_new, Si and Ti_sv_GW, whose projectors are applied in real space on slabs. Structures were converged on r²SCAN+rVV10's own forces, to 0.03 eV/Å unless a doubt says otherwise, by our optimiser, in which a learned potential only chooses the next point. Each energy is then a single point from a fresh start, with its total moment held at a whole number. Where a closed shell on a slab had orbitals that polarise easily, or a narrow gap, a start with opposed moments was tried too, and a triplet if that won, if the gap was narrow or, in r²SCAN+rVV10, if one atom had filled and empty levels close together. A molecule with a small gap was tried at other total moments. Other methods began from r²SCAN+rVV10's moments, and on a slab kept an open shell's total. The lowest state is given, and that search can miss a lower one. The values in HSE06-D3(BJ), rev-vdW-DF2 and RPBE are such single points on r²SCAN+rVV10's structures, and not those methods' own minima or saddles. RPBE has no dispersion term, so can put a state that dispersion binds, as it does a large adsorbed molecule, far too high. Short launches in RPBE start each run, seed its spins, and print the charges of r²SCAN+rVV10's orbitals, which they then hold still. Their energies and forces, of which VASP can warn, aren't used.", "search": "Paths were searched with the potential PET-MAD (PET-MAD-S 1.6, learned from r²SCAN without spin), with D3(BJ) added. From 5 choices of reacting atoms it relaxed 224 poses with the bonds half made, tried to climb from 34 of them to saddles, and drove the bonds from 20 other starts, and found 22 paths, repeats included. The choices were of these sorts: with the molecule's Si brought to an O atom bonded to two Ti, and its N to a Ti atom bonded to five O, across the bond between those; with the molecule's Si brought to an O atom bonded to two Ti, and its N to a Ti atom bonded to five O; with the molecule's Si brought to an O atom bonded to three Ti, and its N to a Ti atom bonded to five O, across the bond between those; with the molecule's Si brought to an O atom bonded to three Ti, and its N to a Ti atom bonded to five O. A second learned potential made 192 further searches for saddles and relaxed 200 poses of the adsorbed gas. The path that is given began as the second potential's proposal. 7 of the lowest paths were then tried in DFT. The record gives one that runs downhill from the gas if there is one, and otherwise the lowest, preferring those without side reactions. Each saddle has a negative curvature in DFT, and was followed down on both sides. A lower path, or another reaction altogether, may exist. Any barrier between the gas and the path's start wasn't searched for in DFT.", "zero_point_terms": "They are harmonic, from the vibrations of 16 atoms at and around the reacting bonds, with all the others held. Each is for r²SCAN+rVV10's own states, and needn't suit a method whose value is between others. None is given for a value whose free molecule isn't wholly among those atoms. DFT's are from central differences of 0.03 Å, which soften the turning of an X–H, so that a free H₂'s or HF's reads up to about 200i cm⁻¹. "}, "known_errors": ["This sort of step missed our check against measurements. Against 2 measured activation energies of water's and methanol's sticking on Si(001), with zero-point terms added, r²SCAN+rVV10 was off by 0.45 eV on average (123% of their mean size), and too low in each. On the same structures the error was 0.27 eV (74%) in HSE06-D3(BJ), 0.33 eV (92%) in rev-vdW-DF2, 0.15 eV (40%) in RPBE. An apparent activation energy of sticking is only a rough measure of the saddle's energy from the gas. No precursor was checked. These checks, and any counts of repeated searches, are from calculations in our DFT code, another code. On our DFT code's structures for 81 cases, VASP's barriers and energies differed from that code's by a mean 0.016 eV in r²SCAN+rVV10 (1.4% of their mean size), by 0.009 eV or less in HSE06-D3(BJ) and RPBE (under 1%), and by 0.031 eV in rev-vdW-DF2 (3%). In the 38 quickest of 64 cases that were repeated whole, r²SCAN+rVV10's values differed by a median 0.013 eV (1%). But three of those searches ended with another path or site, and had values up to fourfold, or 1.5 eV, apart.", "In 97 random steps of this kind, searched with one potential, a second search with twice the tries found a path more than 0.1 eV lower, or one with no barrier, in 16, where barriers averaged 0.9 eV. Three slower ones hadn't ended, and neither search can find a mechanism that wasn't among its routes.", "In our DFT code, a finer k-mesh moved barriers and reaction energies by under 0.01 eV on average (under 1%), and by 0.17 eV at most.", "Energies are electronic ones, extrapolated to no smearing, with no zero-point, thermal or entropy terms and no spin–orbit coupling. They hold for this slab and coverage, and the slab's size wasn't varied for this case."], "reacting_bonds": {"site_and_mechanism": "with the molecule's Si brought to an O atom bonded to two Ti, and its N to a Ti atom bonded to five O, across the bond between those", "bonds_to_form": ["Si145–O139", "N152–Ti133"], "bonds_to_break": ["Si145–N152"], "bonds_free_to_break_or_stay": ["O139–Ti133"]}, "outcome": "One saddle was found on the path.", "values": [{"quantity": "barrier", "definition": "The energy of the saddle less that of the adsorbed complex. The path itself starts 0.32 eV above the latter, and no barrier between those two was calculated.", "eV": {"r²SCAN+rVV10": 0.61, "HSE06-D3(BJ)": 0.64, "rev-vdW-DF2": 0.68, "RPBE": 1.43}, "agreement": "The slab's 3 methods with dispersion span 0.07 eV, or 11% of r²SCAN+rVV10's value.", "zero_point_term_to_add_eV": {"r²SCAN+rVV10": -0.03}}, {"quantity": "saddle's energy from the gas", "definition": "The energy of the saddle less that of the reactants apart. It's negative where the saddle lies below the gas's level.", "eV": {"r²SCAN+rVV10": -0.29, "HSE06-D3(BJ)": -0.43, "rev-vdW-DF2": -0.06, "RPBE": 1.81}, "agreement": "The slab's 3 methods with dispersion agree on the sign, and span 0.37 eV, or 128% of r²SCAN+rVV10's value. RPBE, without dispersion, has the opposite sign to r²SCAN+rVV10."}, {"quantity": "reverse barrier", "definition": "The energy of the saddle less that of the path's end.", "eV": {"r²SCAN+rVV10": 0.76, "HSE06-D3(BJ)": 0.75, "rev-vdW-DF2": 0.77, "RPBE": 0.88}, "agreement": "The slab's 3 methods with dispersion span 0.02 eV, or 3% of r²SCAN+rVV10's value.", "zero_point_term_to_add_eV": {"r²SCAN+rVV10": -0.02}}, {"quantity": "largest rise", "definition": "Each method's own largest rise from one state to a later one, between the reactants and the products, among the states that it calculated. In r²SCAN+rVV10 it's from the adsorbed complex to the saddle.", "eV": {"r²SCAN+rVV10": 0.61, "HSE06-D3(BJ)": 0.64, "rev-vdW-DF2": 0.68, "RPBE": 1.81}, "agreement": "The slab's 3 methods with dispersion span 0.07 eV, or 11% of r²SCAN+rVV10's value.", "zero_point_term_to_add_eV": {"r²SCAN+rVV10": -0.03}}, {"quantity": "adsorption energy", "definition": "The energy of the adsorbed complex less that of the reactants apart. It's negative where the gas binds, before it reacts. Only places near the reacting sites were searched.", "eV": {"r²SCAN+rVV10": -0.9, "HSE06-D3(BJ)": -1.08, "rev-vdW-DF2": -0.74, "RPBE": 0.38}, "agreement": "The slab's 3 methods with dispersion agree on the sign, and span 0.34 eV, or 38% of r²SCAN+rVV10's value. RPBE, without dispersion, has the opposite sign to r²SCAN+rVV10."}, {"quantity": "reaction energy", "definition": "The energy of the path's end less that of the reactants apart. It's negative where the step releases energy. The product is the minimum in which this path ends, and may not be the lowest.", "eV": {"r²SCAN+rVV10": -1.05, "HSE06-D3(BJ)": -1.19, "rev-vdW-DF2": -0.83, "RPBE": 0.93}, "agreement": "The slab's 3 methods with dispersion agree on the sign, and span 0.36 eV, or 34% of r²SCAN+rVV10's value. RPBE, without dispersion, has the opposite sign to r²SCAN+rVV10."}, {"quantity": "reaction energy to the lowest product found", "definition": "The same equation's energy, to the lowest product of a separate search over sites and conformers, which a learned potential proposed and DFT relaxed. No path to that product was calculated. This case's series take this value. Its route or site, before it relaxed: with the molecule's Si brought to an O atom bonded to two Ti, and its N to a Ti atom bonded to five O, across the bond between those. In it Ti133 is bonded to N152, O128, O123, O127, O139 and O109; O139 is bonded to Si145, Ti115 and Ti133; Si145 is bonded to H146, H147, H148 and O139; N152 is bonded to C153, C150 and Ti133.", "eV": {"r²SCAN+rVV10": -1.14, "HSE06-D3(BJ)": -1.29, "rev-vdW-DF2": -0.91, "RPBE": 0.82}, "agreement": "The slab's 3 methods with dispersion agree on the sign, and span 0.38 eV, or 33% of r²SCAN+rVV10's value. RPBE, without dispersion, has the opposite sign to r²SCAN+rVV10."}], "rate_constants": {"about": "log₁₀ of rates in s⁻¹ over one saddle at one site, by harmonic transition-state theory. Each takes its method's energies, and r²SCAN+rVV10's quantum vibrations of the atoms that the zero-point terms cover, with those under 50 cm⁻¹ raised to that. The spread is that of the methods with dispersion. It isn't the whole error, since tunnelling, other paths, anharmonic motion and the other atoms' entropy are left out. None is given where a barrier is too low for the theory, or from a molecule that the method binds by under 3kT. They haven't been checked against measurements, and aren't rates of growth or etching.", "tables": [{"of": "From the adsorbed complex over the saddle. The molecule can desorb instead, so this doesn't rank gases by how readily they react.", "rates": [{"celsius": 100, "log10_per_second": {"r²SCAN+rVV10": 4.6, "HSE06-D3(BJ)": 4.2, "rev-vdW-DF2": 3.7, "RPBE": null}, "spread_in_decades": 0.9}, {"celsius": 200, "log10_per_second": {"r²SCAN+rVV10": 6.3, "HSE06-D3(BJ)": 6.0, "rev-vdW-DF2": 5.6, "RPBE": null}, "spread_in_decades": 0.7}, {"celsius": 300, "log10_per_second": {"r²SCAN+rVV10": 7.4, "HSE06-D3(BJ)": 7.1, "rev-vdW-DF2": 6.8, "RPBE": null}, "spread_in_decades": 0.6}, {"celsius": 400, "log10_per_second": {"r²SCAN+rVV10": 8.1, "HSE06-D3(BJ)": 7.9, "rev-vdW-DF2": 7.6, "RPBE": null}, "spread_in_decades": 0.5}]}, {"of": "Backwards from the path's end over the saddle.", "rates": [{"celsius": 100, "log10_per_second": {"r²SCAN+rVV10": 2.4, "HSE06-D3(BJ)": 2.6, "rev-vdW-DF2": 2.4, "RPBE": 0.8}, "spread_in_decades": 0.2}, {"celsius": 200, "log10_per_second": {"r²SCAN+rVV10": 4.6, "HSE06-D3(BJ)": 4.7, "rev-vdW-DF2": 4.5, "RPBE": 3.3}, "spread_in_decades": 0.2}, {"celsius": 300, "log10_per_second": {"r²SCAN+rVV10": 5.9, "HSE06-D3(BJ)": 6.0, "rev-vdW-DF2": 5.9, "RPBE": 4.9}, "spread_in_decades": 0.1}, {"celsius": 400, "log10_per_second": {"r²SCAN+rVV10": 6.9, "HSE06-D3(BJ)": 7.0, "rev-vdW-DF2": 6.9, "RPBE": 6.0}, "spread_in_decades": 0.1}]}]}, "notes": ["HSE06-D3(BJ)'s exact exchange is on VASP's coarser grid (PRECFOCK = Fast). "], "states": {"about": "All of these are r²SCAN+rVV10's, unless a key names another method. An atom's number is its place in the cell, and a bonded neighbour is any atom within about 1.3 times the sum of the covalent radii, which at a saddle can be a mere contact. Energies count from the surface before the step, with any arriving gas far away. An imaginary wavenumber is from DFT's curvature along a direction that the optimiser's model gave, so its size is roughly a lower limit. Stiff vibrations are the harmonic ones above 1300 cm⁻¹, of the atoms around the reacting bonds alone. A slab's gap and edges are those of the whole thin slab at its k-points, surface states and underside included, so they aren't the material's own. Where a molecule has no bound empty level, its LUMO is a state of its box. The dipole is the whole cell's, and is positive where its positive end is on top. Bader's charges are from VASP's smooth valence density, in basins that critic2 found, and in tests lay up to 0.23 e from those of our DFT code (about 6% of Si's, and 10% of H's). ", "in_order": [{"state": "the surface before the step", "is": "a minimum", "lengths_Å": {"O139–Ti133": 1.82}, "bonded_neighbours_Å": {"Ti133": "O109 1.77, O139 1.82, O127 1.97, O128 1.97, O123 2.03", "O139": "Ti133 1.82, Ti115 1.83"}, "bader_charges_e": {"Ti133": 2.27, "O139": -1.03}, "gap_eV": {"r²SCAN+rVV10": 2.89, "HSE06-D3(BJ)": 4.04}, "band_edges_from_the_vacuum_eV": {"r²SCAN+rVV10": {"highest_filled": -7.86, "lowest_empty": -4.97}, "HSE06-D3(BJ)": {"highest_filled": -8.58, "lowest_empty": -4.55}}, "dipole_e_Å": 0.0}, {"state": "the arriving gas", "is": "a molecule of SiC₆H₁₇N", "lengths_Å": {"Si145–N152": 1.72}, "stiff_vibrations_per_cm": [1367, 1401, 2144, 2209, 2221, 2992, 3025], "bonded_neighbours_Å": {"Si145": "H147 1.48, H148 1.48, H146 1.49, N152 1.72", "N152": "C150 1.47, C153 1.47, Si145 1.72"}, "bader_charges_e": {"Si145": 2.74, "N152": -1.56}, "homo_lumo_gap_eV": {"r²SCAN+rVV10": 4.94, "HSE06-D3(BJ)": 5.33}}, {"state": "the adsorbed complex", "is": "a minimum off the path, the lowest that was found with the gas whole, which may lie at another site", "energy_eV": -0.9, "lengths_Å": {"Si145–N152": 1.71, "H148–Ti138": 2.15, "H160–Ti135": 2.55}, "stiff_vibrations_per_cm": [1334, 1407, 2079, 2206, 2269, 2953, 3017], "bonded_neighbours_Å": {"Ti135": "O111 1.78, O141 1.83, O129 1.95, O131 1.96, O122 2.04", "Ti138": "O114 1.81, O144 1.83, O129 1.97, O132 1.97, O121 2.04", "Si145": "H146 1.47, H147 1.48, H148 1.51, N152 1.71", "H148": "Si145 1.51", "N152": "C153 1.47, C150 1.48, Si145 1.71", "H160": "C151 1.10"}, "bader_charges_e": {"Ti135": 2.28, "Ti138": 2.28, "Si145": 2.74, "H148": -0.68, "N152": -1.54, "H160": -0.02, "sum over the atoms from the gas": 0.08}, "gap_eV": {"r²SCAN+rVV10": 1.01, "HSE06-D3(BJ)": 2.05}, "dipole_e_Å": 0.4}, {"state": "the path's start", "is": "a minimum", "energy_eV": -0.58, "lengths_Å": {"Si145–O139": 2.63, "N152–Ti133": 2.86, "Si145–N152": 1.8, "O139–Ti133": 1.83}}, {"state": "the saddle", "is": "a saddle", "energy_eV": -0.29, "lengths_Å": {"Si145–O139": 1.75, "N152–Ti133": 2.25, "Si145–N152": 2.08, "O139–Ti133": 1.96}, "angles_deg": {"N152–Si145–O139": 77, "Ti133–O139–Si145": 117, "Si145–N152–Ti133": 94, "O139–Ti133–N152": 69}, "stiff_vibrations_per_cm": [1362, 1409, 1843, 2104, 2197, 3001, 3039], "bonded_neighbours_Å": {"Ti133": "O127 1.93, O128 1.95, O139 1.96, O109 1.97, O123 1.99, N152 2.25", "O139": "Si145 1.75, Ti115 1.89, Ti133 1.96", "Si145": "H148 1.48, H146 1.50, H147 1.54, O139 1.75, N152 2.08", "N152": "C153 1.50, C150 1.53, Si145 2.08, Ti133 2.25"}, "bader_charges_e": {"Ti133": 2.32, "O139": -1.34, "Si145": 2.76, "N152": -1.28, "sum over the atoms from the gas": 0.26}, "gap_eV": {"r²SCAN+rVV10": 1.36, "HSE06-D3(BJ)": 2.25}, "dipole_e_Å": 0.17}, {"state": "the path's end", "is": "a minimum", "energy_eV": -1.05, "lengths_Å": {"Si145–O139": 1.65, "N152–Ti133": 1.91, "Si145–N152": 3.43, "O139–Ti133": 2.07}, "stiff_vibrations_per_cm": [1374, 1417, 2138, 2218, 2262, 3021, 3029], "bonded_neighbours_Å": {"Ti133": "N152 1.91, O127 1.93, O128 2.01, O123 2.01, O139 2.07, O109 2.25", "O139": "Si145 1.65, Ti115 2.02, Ti133 2.07", "Si145": "H146 1.48, H148 1.48, H147 1.49, O139 1.65", "N152": "C153 1.48, C150 1.49, Ti133 1.91"}, "bader_charges_e": {"Ti133": 2.26, "O139": -1.47, "Si145": 2.77, "N152": -1.15, "sum over the atoms from the gas": 0.53}, "gap_eV": {"r²SCAN+rVV10": 1.41, "HSE06-D3(BJ)": 2.34}, "dipole_e_Å": 0.5, "other_bonds_since_the_reactants": "O109–Ti133 parted"}]}, "structures": {"about": "Positions in Å of the reacting groups and the atoms that hold them, with the vacuum along +z. The slab is periodic in its plane, so two bonded atoms may be printed a cell apart. The minima and saddles are r²SCAN+rVV10's.", "the path's start": "O109 1.86 1.98 16.50; Ti115 1.89 3.83 17.37; O123 1.88 -0.90 17.42; O127 -0.02 0.55 18.18; O128 3.78 0.56 18.09; Ti133 1.89 1.05 18.09; O139 1.94 2.73 18.82; Si145 1.11 2.36 21.29; H146 0.68 2.27 22.72; H147 -0.11 2.49 20.47; H148 1.96 3.57 21.20; C149 4.51 0.08 20.97; C150 3.49 1.18 21.25; C151 3.73 1.66 22.69; N152 2.04 0.87 20.93; C153 1.45 -0.28 21.70; C154 -0.06 -0.35 21.49; C155 2.03 -1.64 21.32; H156 4.69 -0.54 21.85; H157 4.24 -0.58 20.15; H158 5.48 0.56 20.74; H159 3.72 2.02 20.58; H160 3.50 0.88 23.41; H161 3.14 2.55 22.95; H162 4.78 1.93 22.81; H163 1.63 -0.11 22.77; H164 -0.47 -1.15 22.11; H165 -0.29 -0.58 20.45; H166 -0.58 0.57 21.78; H167 3.05 -1.79 21.66; H168 1.41 -2.42 21.78; H169 1.99 -1.79 20.24", "the saddle": "O109 1.92 2.06 16.54; Ti115 1.88 3.91 17.24; O123 1.88 -0.85 17.48; O127 -0.01 0.59 18.10; O128 3.78 0.60 18.08; Ti133 1.88 1.00 18.20; O139 1.71 2.86 18.81; Si145 1.27 3.11 20.48; H146 0.40 2.74 21.65; H147 0.36 4.27 20.03; H148 2.45 3.83 21.01; C149 4.29 0.06 20.84; C150 3.33 1.26 21.00; C151 3.36 1.67 22.48; N152 1.92 1.13 20.45; C153 1.07 0.25 21.33; C154 -0.42 0.23 20.96; C155 1.57 -1.19 21.45; H156 4.47 -0.44 21.80; H157 3.95 -0.70 20.15; H158 5.28 0.42 20.52; H159 3.76 2.08 20.42; H160 3.11 0.83 23.13; H161 2.71 2.51 22.71; H162 4.39 1.97 22.72; H163 1.12 0.72 22.32; H164 -0.98 -0.06 21.86; H165 -0.63 -0.52 20.20; H166 -0.79 1.21 20.65; H167 2.50 -1.26 22.01; H168 0.82 -1.78 21.97; H169 1.72 -1.64 20.46", "the path's end": "O109 1.90 2.09 16.57; Ti115 1.89 3.85 17.21; O123 1.87 -0.86 17.48; O127 -0.02 0.55 18.21; O128 3.80 0.60 18.06; Ti133 1.85 0.89 18.47; O139 1.63 2.89 18.97; Si145 1.07 3.72 20.28; H146 0.39 2.82 21.23; H147 0.07 4.77 19.90; H148 2.20 4.43 20.94; C149 4.53 0.04 20.95; C150 3.36 1.03 20.86; C151 3.22 1.73 22.22; N152 2.09 0.46 20.31; C153 1.29 -0.30 21.30; C154 -0.22 -0.20 21.11; C155 1.73 -1.77 21.37; H156 4.48 -0.54 21.87; H157 4.54 -0.67 20.12; H158 5.47 0.60 20.97; H159 3.66 1.82 20.15; H160 3.19 1.01 23.04; H161 2.34 2.36 22.29; H162 4.10 2.36 22.37; H163 1.50 0.16 22.27; H164 -0.70 -0.55 22.02; H165 -0.57 -0.83 20.29; H166 -0.53 0.84 20.94; H167 2.77 -1.87 21.67; H168 1.10 -2.29 22.11; H169 1.60 -2.25 20.40"}, "run_times": ["search for the step's paths with the learned potential PET-MAD and D3(BJ) (169 atoms): 9,305 s on 16 vCPUs (AMD EPYC).", "first guesses at the step's saddles with the learned potential PET-MAD and D3(BJ) (169 atoms): 794 s on 16 vCPUs (AMD EPYC).", "searches for saddles and their ends with a learned potential, and not DFT, 3 runs (169 atoms): 47 to 292 s each on one shared H100.", "turning groups about their bonds, with no energies: 5 s on 4 vCPUs (AMD EPYC).", "relaxations with a learned potential, and not DFT, 2 runs (169 atoms): 42 to 49 s each on one shared H100.", "checks of the proposed structures with the learned potential PET-MAD and D3(BJ), 2 runs (169 atoms): 30 to 228 s each on 8 vCPUs (AMD EPYC, Intel Xeon).", "r²SCAN+rVV10 relaxation in VASP, with the learned potential PET-MAD choosing the steps, 9 runs (144 to 169 atoms): 972 to 2,719 s each on 32 vCPUs (AMD EPYC, Intel Xeon).", "r²SCAN+rVV10 single point in VASP, after a rough start in RPBE, 12 runs (144 to 169 atoms): 500 to 1,024 s each on 32 vCPUs (AMD EPYC, Intel Xeon).", "r²SCAN+rVV10 relaxation of a molecule in VASP, with the learned potential PET-MAD choosing the steps (25 atoms): 618 s on 8 vCPUs (Intel Xeon).", "r²SCAN+rVV10 single point of a molecule in VASP, after a rough start in RPBE (25 atoms): 354 s on 8 vCPUs (AMD EPYC).", "r²SCAN+rVV10 search for saddles and their ends in VASP, with the learned potential PET-MAD choosing the steps (169 atoms): 18,703 s on 32 vCPUs (AMD EPYC).", "search for the lowest product with the learned potential PET-MAD and D3(BJ) (169 atoms): 843 s on 16 vCPUs (AMD EPYC).", "rev-vdW-DF2 single point in VASP, after a rough start in RPBE, 5 runs (144 to 169 atoms): 387 to 1,034 s each on 16 vCPUs (AMD EPYC, Intel Xeon).", "RPBE single point in VASP, after a rough start in RPBE, 5 runs (144 to 169 atoms): 576 to 850 s each on 16 vCPUs (AMD EPYC, Intel Xeon).", "HSE06-D3(BJ) single point in VASP, after a rough start in RPBE, 5 runs (144 to 169 atoms): 3,097 to 4,815 s each on 32 vCPUs (AMD EPYC, Intel Xeon).", "rev-vdW-DF2 single point of a molecule in VASP, after a rough start in RPBE (25 atoms): 179 s on 8 vCPUs (AMD EPYC).", "RPBE single point of a molecule in VASP, after a rough start in RPBE (25 atoms): 101 s on 8 vCPUs (AMD EPYC).", "HSE06-D3(BJ) single point of a molecule in VASP, after a rough start in RPBE (25 atoms): 85 s on 8 vCPUs (AMD EPYC).", "r²SCAN+rVV10 force constants by finite differences in VASP, 4 runs (144 to 169 atoms): 9,823 to 17,088 s each on 32 vCPUs (AMD EPYC, Intel Xeon).", "r²SCAN+rVV10 force constants by finite differences in VASP (25 atoms): 5,791 s on 8 vCPUs (AMD EPYC)."]}